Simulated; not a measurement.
{"formula": "LiNb3Cl8", "space_group": "Cmce", "property": "effective masses", "method": {"name": "r²SCAN without spin–orbit coupling or phonons, as the bare bands' conductivity masses, averaged over each edge's carriers at 300 K", "program": "The DFT code and BoltzTraP2 26.3.1"}, "notes": ["A carrier's mass is the harmonic mean over directions.", "The distance to the next band is the least at one k-point, among the states within 0.1 eV of the edge."], "caution": "Some of these results are doubtful; see the notes after them.", "values": {"electron_mass_mₑ": 19, "electron_masses_by_direction_mₑ": {"along a": 14, "along c": 21, "along b": 28}, "electron_density_of_states_mass_mₑ": 21, "effective_density_of_conduction_states_at_300_K_per_cm3": 2.5e+21, "conduction_bottom_at": "Γ", "distance_to_the_next_conduction_band_eV": 0.0, "hole_mass_mₑ": 1.7, "hole_masses_by_direction_mₑ": {"along a": 1.2, "along c": 1.9, "along b": 2.4}, "hole_density_of_states_mass_mₑ": 1.5, "effective_density_of_valence_states_at_300_K_per_cm3": 4.7e+19, "valence_top_at": "Γ", "distance_to_the_next_valence_band_eV": 0.03}, "structure": {"cell": {"a": 12.882, "b": 13.299, "c": 13.506}, "sites": [["Li", "8f", 0, 0.0815, 0.0862], ["Nb", "8d", 0.3396, 0, 0], ["Nb", "8f", 0, 0.0907, 0.3776], ["Nb", "8f", 0, 0.1246, 0.5898], ["Cl", "8d", 0.1343, 0, 0], ["Cl", "8f", 0, 0.0406, 0.7527], ["Cl", "8f", 0, 0.2061, 0.207], ["Cl", "8f", 0, 0.2438, 0.96], ["Cl", "16g", 0.1876, 0.1094, 0.3566], ["Cl", "16g", 0.188, 0.147, 0.6072]], "relaxed_in": "r²SCAN", "starting_structure": "a calculated one from the Materials Project"}, "ground_state": {"method": "r²SCAN", "program": "dft", "energy_above_hull_meV_per_atom": 0, "magnetic_order": "none"}, "notes_on_the_results": {"notes": ["The interpolation failed our checks on a uniform k-mesh of 75 points, so these masses are from one of 144, with any finer points near the band edges.", "The remaining notes are on the crystal's structure and ground state.", "At its size, the gap in r²SCAN is typically 20 to 40% too narrow, by our tests, and can be under half the real one."], "on_the_method": {"known_error": "We have no test on bands as narrow as its electrons', whose masses depend strongly on the functional, and whose real carriers often hop as small polarons, while in our tests the holes' masses of nine semiconductors were 13% off HSE06's."}}, "run_times": {"this_property": ["r²SCAN single point with band energies, 11 runs (48 atoms, 8 k-points): from 21 s (bands at 18 k-points) to 4.0 min (bands at 611 k-points) on 16 vCPUs (AMD EPYC), summing to 21 min.", "BoltzTraP2, band interpolation and Boltzmann transport, 2 runs (48 atoms, 18 bands): 6 s (170 irreducible k-points) and 45 s (903 irreducible k-points) on 4 vCPUs (Intel Xeon).", "Together these used 5.6 vCPU-hours."]}}